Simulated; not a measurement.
{"formula": "CaRh3P2", "space_group": "C2/m", "property": "relaxed structure and formation energy", "method": {"name": "r²SCAN", "program": "dft", "known_error": "On compounds other than oxides and halides in our tests, it missed measured formation enthalpies by 0.06 eV per atom and volumes by 1.6% on average. Its competing phases and elements may have used any of our builds. Put on one zero, their energies agreed within 0.13 meV per atom in nine of ten, but about one magnetic run in fifty ended in another state."}, "notes": ["A learned potential took the relaxation's first steps, and DFT finished it. No distortion of lower symmetry was looked for, except any that an order of spins or orbitals brings, so the crystal may be unstable against one.", "The hull is built from a list of measured and predicted phases of these elements, in the same method. Most of those were relaxed by a learned potential and then loosely by DFT, which in a few left the potential's cell as it was.", "In our tests the cohesive energies of 22 transition metals missed by 0.4 eV per atom on average, and a compound carries its elements' errors in proportion.", "The states at the Fermi level are averaged over about 0.1 eV.", "A label such as Ca1 counts that element's sites, in the structure's order.", "The formation energy is relative to fcc Ca, fcc Rh and black P (measured enthalpies usually start from red P or else from white P, which lies higher).", "Our list of phases has no other structure of this formula, so none was compared."], "values": {"formation_energy_eV_per_atom": -1.006, "energy_above_hull_meV_per_atom": 42, "cohesive_energy_eV_per_atom": 5.2, "band_gap_eV": 0.0, "states_at_fermi_level_per_eV_per_atom": 0.34, "unenhanced_sommerfeld_coefficient_mJ_per_K2_per_mol_of_atoms": 0.79, "density_g_per_cm3": 7.37, "volume_Å3_per_atom": 15.42, "magnetic_order": "none", "dimensions_of_bonding": 3, "is_polar": false, "nearest_neighbours_Å": {"Rh–P": 2.28, "Ca–P": 2.94}, "neighbours": {"Ca1": "6 P (2 at 2.95 and 4 at 3.07 Å) and 6 Rh (2 at 2.96 and 4 at 3.07 Å) [CaP₆ octahedron, angles 78 to 102°]", "Ca2": "6 P (2 at 2.94, 2 at 3.00 and 2 at 3.07 Å) and 8 Rh at 2.99 to 3.25 Å [CaP₆ trigonal prism]", "Rh1": "4 P (2 at 2.34 and 2 at 2.59 Å) and 4 Rh at 2.78 Å", "Rh2": "4 P (2 at 2.32 and 2 at 2.58 Å), 5 Rh (1 at 2.73, 2 at 2.78 and 2 at 2.80 Å) and 2 Ca at 2.96 and 2.99 Å", "Rh3": "4 P (1 at 2.28, 2 at 2.44 and 1 at 2.48 Å) and 5 Rh (2 at 2.72, 1 at 2.73 and 2 at 2.74 Å) [RhP₄ tetrahedron, angles 104 to 118°]", "Rh4": "4 P (1 at 2.32, 1 at 2.36 and 2 at 2.53 Å) and 3 Rh (1 at 2.77 and 2 at 2.87 Å) [RhP₄ tetrahedron, angles 99 to 115°]", "Rh5": "4 P (1 at 2.29, 2 at 2.42 and 1 at 2.68 Å) and 5 Rh (2 at 2.74, 1 at 2.77 and 2 at 2.80 Å)", "P1": "6 Rh at 2.36 to 2.53 Å and 3 Ca (1 at 2.95 and 2 at 3.07 Å)", "P2": "7 Rh at 2.28 to 2.58 Å and 2 Ca at 3.00 Å", "P3": "5 Rh (3 at 2.32, 1 at 2.59 and 1 at 2.68 Å) and 4 Ca (2 at 2.94 and 2 at 3.07 Å)"}, "shortest_distances_of_other_pairs_Å": {"Ca–Ca": 3.86}, "lowest_mixture_of_other_formulas": [{"formula": "Ca5Rh19P12", "space_group": "P-62m", "share_of_atoms": 0.857, "formation_energy_eV_per_atom": -1.03, "structure_is_from": "the Materials Project"}, {"formula": "CaRhP", "space_group": "P2_13", "share_of_atoms": 0.143, "formation_energy_eV_per_atom": -1.158, "structure_is_from": "OQMD"}], "energy_above_that_mixture_meV_per_atom": 42}, "structure": {"cell": {"a": 15.609, "b": 3.857, "c": 9.664, "beta": 107.43}, "sites": [["Ca", "2a", 0, 0, 0], ["Ca", "4i", 0.158, 0, 0.6952], ["Rh", "2d", 0, 0.5, 0.5], ["Rh", "4i", 0.0359, 0, 0.3184], ["Rh", "4i", 0.2191, 0, 0.398], ["Rh", "4i", 0.321, 0, 0.0427], ["Rh", "4i", 0.3713, 0, 0.7909], ["P", "4i", 0.1963, 0, 0.1325], ["P", "4i", 0.3623, 0, 0.5499], ["P", "4i", 0.4594, 0, 0.2201]], "relaxed_in": "r²SCAN", "before_relaxation": {"source": "a calculated one from the Alexandria database", "space_group": "C2/m", "cell": {"a": 15.733, "b": 3.884, "c": 9.732, "beta": 107.57}, "sites": [["Ca", "2a", 0, 0, 0], ["Ca", "4i", 0.1581, 0, 0.6949], ["Rh", "2d", 0, 0.5, 0.5], ["Rh", "4i", 0.036, 0, 0.3186], ["Rh", "4i", 0.2194, 0, 0.3975], ["Rh", "4i", 0.3209, 0, 0.0429], ["Rh", "4i", 0.3716, 0, 0.792], ["P", "4i", 0.1961, 0, 0.1318], ["P", "4i", 0.3627, 0, 0.5505], ["P", "4i", 0.4592, 0, 0.2204]]}}, "notes_on_the_results": {"notes": ["Through its 6 P, Ca1 shares edges with 4 Ca and 10 Rh, and corners with 8 Ca (Ca–P–Ca 138 to 152°) and 12 Rh. Through its 6 P, Ca2 shares faces with 2 Ca, edges with 1 Ca and 11 Rh, and corners with 4 Ca (Ca–P–Ca 138 to 152°) and 14 Rh. Through its 4 P, each Rh shares edges with 3 to 5 Ca and 3 to 7 Rh, and corners with 3 to 6 Ca and 6 to 13 Rh (Rh–P–Rh 99 to 148°).", "No lower state came from starting with parallel spins."]}, "run_times": {"relaxation_and_ground_state": ["The learned potential PET-MAD, first guess at the structure, which DFT may not use (18 atoms): 14 s on 4 vCPUs (Intel Xeon).", "r²SCAN single point (18 atoms, 36 k-points, spin-polarised): 40 s on 4 vCPUs (Intel Xeon).", "r²SCAN single point, 4 runs (18 atoms): from 7 s (120 k-points, light settings) to 25 s (375 k-points) on 16 vCPUs, summing to 66 s.", "r²SCAN relaxation (18 atoms, 144 k-points, 6 steps): 33 s on 16 vCPUs (Intel Xeon).", "r²SCAN single point with band energies (18 atoms, 180 k-points, bands at 277 k-points): 52 s on 16 vCPUs (Intel Xeon).", "Together these used 44 vCPU-minutes."]}}